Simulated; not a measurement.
{"formula": "MgSb2S4", "space_group": "C2/m", "property": "quasiparticle band gap", "method": {"name": "G₀W₀ from r²SCAN, without phonons or spin–orbit coupling, but for the values that name the coupling", "program": "dft", "known_error": "In our tests on 16 semiconductors with heavy atoms, none an oxide, G₀W₀ from r²SCAN missed the measured band gap by 0.2 eV on average without spin–orbit coupling, and by 0.13 with it."}, "notes": ["For the gap with spin–orbit coupling, each band edge is moved as the coupling moves it in r²SCAN.", "The DFT code gives the quasiparticle levels, and our own scripts extrapolate them in plane waves and k-points and interpolate them onto a denser mesh of k-points.", "Coordinates of k are in the reciprocal axes of the conventional cell."], "structure": {"cell": {"a": 12.53, "b": 3.787, "c": 8.035, "beta": 108.56}, "sites": [["Mg", "2a", 0, 0, 0], ["Sb", "4i", 0.2471, 0, 0.7596], ["S", "4i", 0.1374, 0, 0.3163], ["S", "4i", 0.377, 0, 0.0636]], "relaxed_in": "r²SCAN+rVV10", "starting_structure": "a guess, made by putting other elements into another crystal's structure, and relaxing or resizing it with learned potentials"}, "values": {"band_gap_eV": 2.21, "gap_type": "indirect", "valence_top_at": "zone-boundary point k = (0, 0, 0.5)", "conduction_bottom_at": "zone-boundary point k = (1, 0, 0)", "least_direct_gap_eV": 2.76, "least_direct_gap_at": "zone-boundary point k = (1, 0, 0)", "numerical_error_eV": 0.08, "quasiparticle_weight_at_valence_top": 0.76, "quasiparticle_weight_at_conduction_bottom": 0.8, "gap_between_the_same_states_in_r²SCAN_eV": 1.54, "gap_between_the_same_states_with_bare_exchange_eV": 6.9, "band_gap_with_spin_orbit_eV": 2.18, "least_direct_gap_with_spin_orbit_eV": 2.73}, "ground_state": {"method": "r²SCAN+rVV10", "program": "dft", "energy_above_hull_meV_per_atom": 9, "band_gap_eV": 1.48, "band_gap_with_spin_orbit_eV": 1.45, "magnetic_order": "none"}, "notes_on_the_results": {"notes": ["G₀W₀ starts from r²SCAN without rVV10, whose gap on this structure is 1.54 eV.", "On 80 k-points, with the screening and the empty bands cut off at 100 eV, G₀W₀'s gap is an unconverged 2.11 eV. Extrapolating the mesh, from 48 and 80 points, changes that by −0.05 eV. Extrapolating the basis, by runs with harder PAW files and cutoffs of up to 260 eV on a coarser mesh, and by a remainder that is fitted to higher cutoffs in small cells, changes it by +0.15 eV. The numerical error is about ±0.08 eV, mostly from the basis."]}, "run_times": {"this_property": ["G₀W₀@r²SCAN quasiparticle energies with their ground state, 2 runs (7 atoms, 442 bands, 100 eV screening cutoff): 15 s (48 k-points) and 20 s (80 k-points) on 16 vCPUs.", "G₀W₀@r²SCAN quasiparticle energies with their ground state, 4 runs (7 atoms, 3 k-points): from 6 s (442 bands, 100 eV screening cutoff) to 30 s (1,758 bands, 260 eV screening cutoff) on 4 vCPUs (AMD EPYC), summing to 56 s.", "r²SCAN+rVV10 single point with band energies (7 atoms, 60 k-points, bands at 36 k-points): 4 s on 4 vCPUs (AMD EPYC).", "r²SCAN single point, 2 runs (7 atoms): 6 s (60 k-points) and 9 s (225 k-points) on 4 vCPUs (AMD EPYC).", "r²SCAN single point with band energies, 2 runs (7 atoms, 60 k-points): 6 s (bands at 21 k-points) and 19 s (bands at 88 k-points) on 4 vCPUs.", "r²SCAN+SOC single point with band energies (7 atoms, 60 k-points, with a search for the band edges over many further k-points): 10 s on 16 vCPUs (AMD EPYC).", "Together these used 19 vCPU-minutes."]}}